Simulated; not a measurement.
{"formula": "AcPdPtO6", "space_group": "P-31c", "property": "orbital make-up of the electronic states", "method": {"name": "r²SCAN, with Löwdin's projections of the states", "program": "our DFT code", "known_error": "In our tests on 61 crystals, our DFT code and VASP agreed within 0.05 eV on a centre and 1 point on a share nine times in ten, but another choice of orbitals often changes a share by 10 to 60% of itself, and typically moves a centre by 0.1 eV, or by 0.3 for an early metal's d and 0.7 for a metal's p."}, "notes": ["Our DFT code projects the states on free atoms' orbitals, made orthogonal by Löwdin's method, and our own script averages over energy, so counts and shares are approximate.", "A shell's centre is the mean energy of the middle 80% of its filled states, over all its element's atoms, and its marks are the means around their 10% and 90% points. Its count includes its share of the bonds, so a formally empty shell has one too.", "What a shell has below the lowest energy that is counted, as in the 2s bands of N, O and F, is left out, so its count can be short.", "Energies are from the Fermi level, and states are counted down to −12 eV. A shell may have gaps between its marks, so its centre is a mean and needn't be a level. Weight in a distant band can pull a mark far out, and the centre too.", "Densities of states are of both spins, and are converged to about 5%, except beside narrow peaks and in dips. Those at the Fermi level are averaged over about 0.1 eV, so beside a steep edge they take in its tail.", "The rest of the states lies in shells that aren't named, such as most elements' outer s, or in no orbital, as between the atoms. Most metals' empty p shells aren't projected on, so their neighbours' counts and shares take in part of that weight.", "The d shell of Ac is wide enough to take in part of the neighbours' states, so its weight in the filled states and at the Fermi level can be too high.", "The f shell of Ac is empty in the free atom, so its count is mixed in from other states, and its weight in the filled states and at the Fermi level depends much on the projection.", "These states are calculated without spin–orbit coupling, which would split Pt 5d.", "The remaining notes are on the crystal's structure and ground state.", "Without a U, r²SCAN can turn an insulating oxide or halide with moments into a metal.", "r²SCAN can give a metal moments that are too large, or that the real one lacks, and can choose the wrong order."], "caution": "The crystal's structure or ground state is in some doubt; see the notes after the results.", "values": {"filled_shells": {"Pd 4d": {"electrons_per_atom": 7.8, "centre_eV": -4.11, "lower_mark_eV": -6.6, "upper_mark_eV": -1.0}, "Pt 5d": {"electrons_per_atom": 7.4, "centre_eV": -4.27, "lower_mark_eV": -6.7, "upper_mark_eV": -0.4}, "Ac 6d": {"electrons_per_atom": 0.9, "centre_eV": -3.53, "lower_mark_eV": -6.4, "upper_mark_eV": -0.7}, "Ac 5f": {"electrons_per_atom": 0.4, "centre_eV": -2.96, "lower_mark_eV": -6.0, "upper_mark_eV": -0.6}, "O 2p": {"electrons_per_atom": 4.7, "centre_eV": -3.23, "lower_mark_eV": -6.3, "upper_mark_eV": -0.7}}, "states_at_the_fermi_level_per_eV_per_atom": 0.56, "mean_states_per_eV_per_atom_in_ranges_from_the_fermi_level": {"−1.5 to 0 eV": 0.69, "−0.3 to 0 eV": 0.69, "0 to 0.3 eV": 0.34, "0 to 1.5 eV": 0.074}, "shares_at_the_fermi_level_percent": {"O 2p": 58, "Pt 5d": 29, "Pd 4d": 7, "Ac 6d": 1, "Ac 5f": 1, "the rest": 4}, "states_at_the_fermi_level_per_eV_per_atom_of_its_element": {"Pd 4d": 0.37, "Pt 5d": 1.44, "Ac 6d": 0.071, "Ac 5f": 0.056, "O 2p": 0.49}}, "structure": {"cell": {"a": 5.237, "c": 10.721}, "sites": [["Pd", "2c", "1/3", "2/3", 0.25], ["Pt", "2d", "2/3", "1/3", 0.25], ["Ac", "2b", 0, 0, 0], ["O", "12i", 0.0014, 0.3705, 0.6479]], "relaxed_in": "r²SCAN", "starting_structure": "a calculated one from the Alexandria database"}, "ground_state": {"method": "r²SCAN", "program": "our DFT code", "energy_above_hull_meV_per_atom": 76, "magnetic_order": "ferromagnetic", "kind_of_order_is_decided_in_this_method": false}, "notes_on_the_results": {"notes": ["Within 1.5 eV of the Fermi level the density of states, per eV and atom and averaged over about 0.1 eV, is highest (1.00) at −0.40 eV. It stays above half of that from −0.68 to +0.03 eV. Unaveraged, it is under 0.002, as in a gap or a very light band, from about +0.48 to +1.68 eV.", "The remaining notes are on the crystal's structure and ground state.", "The magnetic order is undecided, since the lowest states are too close to rank with confidence.", "Spin–orbit coupling takes the ground state's largest spin moment from 0.23 to 0.13 μB."]}, "run_times": {"this_property": ["Our DFT code, r²SCAN single point with density of states (18 atoms, 256 k-points, 1,350-point k-mesh for the density of states, spin-polarised): 95 s on 16 vCPUs (Intel Xeon)."]}}